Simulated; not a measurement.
{"series": "Exchange of StBu in Mo(NtBu)2(StBu)2 with a co-reactant, in the gas", "what_changes": "the co-reactant", "about": "These values are gathered from the members' own records, and the series may have further members that aren't given here. A pair of members is compared in the methods that have both. The methods disagree on it if two put it in opposite orders, each by more than any stated margin, and it's otherwise too close to tell if one is within that margin. Signs are counted likewise. A percentage is null where the mean size is within the margin. Agreement between methods doesn't show that they're right.", "quantities": [{"quantity": "the reaction's enthalpy at 298 K, in kJ/mol", "methods_and_checks": ["Single points, in Gaussian bases, on PBE0-D3(BJ) structures, with shared vibrational and spin–orbit terms. CCSD(T) is in a triple-zeta basis, with MP2's correction to quadruple zeta. A member may never have been made. The check that follows covers only the members that are marked as within it. On 30 measured exchange enthalpies (nearly all the mean, per ligand, of replacing all of a centre's halides, methyls or hydrides with HF or water), ωB97M-V is off by a mean of 5 kJ/mol (11%), and passes the marks that were set beforehand."], "members": [{"member": "H2, which leaves H on the centre and gives H–StBu", "ωB97M-V": 89.9, "PBE0-D3(BJ)": 103.0, "r²SCAN-D4": 108.1, "ωB97M(2)": 105.2}, {"member": "SiH4, which leaves H on the centre and gives SiH3–StBu", "ωB97M-V": 55.0, "PBE0-D3(BJ)": 64.3, "r²SCAN-D4": 66.9, "ωB97M(2)": 71.2}, {"member": "NH3, which leaves NH2 on the centre and gives H–StBu", "ωB97M-V": 46.0, "PBE0-D3(BJ)": 56.9, "r²SCAN-D4": 53.0, "ωB97M(2)": 58.9}], "agreement": {"margin": 4.0, "all methods": {"on_each_member's_sign": {"agree": 3, "disagree": 0}, "on_each_pair's_order": {"agree": 3, "disagree": 0}}, "PBE0-D3(BJ) against ωB97M-V": {"on_each_member's_sign": {"agree": 3, "disagree": 0}, "on_each_pair's_order": {"agree": 3, "disagree": 0}, "mean_difference": 11.1, "mean_absolute_difference_as_percent_of_the_mean_size": 17.4, "mean_absolute_difference_in_changes_between_members_as_percent_of_their_mean_size": 8.7}, "r²SCAN-D4 against ωB97M-V": {"on_each_member's_sign": {"agree": 3, "disagree": 0}, "on_each_pair's_order": {"agree": 3, "disagree": 0}, "mean_difference": 12.4, "mean_absolute_difference_as_percent_of_the_mean_size": 19.4, "mean_absolute_difference_in_changes_between_members_as_percent_of_their_mean_size": 25.5}, "ωB97M(2) against ωB97M-V": {"on_each_member's_sign": {"agree": 3, "disagree": 0}, "on_each_pair's_order": {"agree": 3, "disagree": 0}, "mean_difference": 14.8, "mean_absolute_difference_as_percent_of_the_mean_size": 23.3, "mean_absolute_difference_in_changes_between_members_as_percent_of_their_mean_size": 7.5}}}, {"quantity": "the saddle point's enthalpy over the separate reactants at 298 K, in kJ/mol", "methods_and_checks": ["Single points, in Gaussian bases, on PBE0-D3(BJ) structures, with shared vibrational and spin–orbit terms. CCSD(T) is in a triple-zeta basis, with MP2's correction to quadruple zeta. A member may never have been made. The check that follows covers only the members that are marked as within it. A check on 9 measured activation energies (of β-hydride elimination from alkyls of B, Al and Ga, and of the decay of SiH4, Si2H6 and GeH4) missed its marks, as only 5 gave a saddle in PBE0. With ωB97M-V added for such saddles, 9 of the same cases give one, and ωB97M-V is off by a mean of 10 kJ/mol (6.3%), and most on Si2H6, whose saddle lies under its products. Its changes between like molecules are 83% off, and too few are clear for a verdict. Any complex of the two reactants isn't calculated here. Where a Lewis acid meets a base such as NH3 or H2O, the barrier from their complex can be higher by 100 kJ/mol or more."], "members": [{"member": "H2, which leaves H on the centre and gives H–StBu", "ωB97M-V": 131.7, "PBE0-D3(BJ)": 118.0, "r²SCAN-D4": 122.9, "ωB97M(2)": 132.6}, {"member": "SiH4, which leaves H on the centre and gives SiH3–StBu", "ωB97M-V": 90.4, "PBE0-D3(BJ)": 75.9, "r²SCAN-D4": 88.2, "ωB97M(2)": 92.7}, {"member": "NH3, which leaves NH2 on the centre and gives H–StBu", "ωB97M-V": 86.5, "PBE0-D3(BJ)": 85.1, "r²SCAN-D4": 87.4, "ωB97M(2)": 89.8}], "agreement": {"margin": 4.0, "all methods": {"on_each_member's_sign": {"agree": 3, "disagree": 0}, "on_each_pair's_order": {"agree": 2, "disagree": 0, "too_close_to_tell": 1}}, "PBE0-D3(BJ) against ωB97M-V": {"on_each_member's_sign": {"agree": 3, "disagree": 0}, "on_each_pair's_order": {"agree": 2, "disagree": 0, "too_close_to_tell": 1}, "mean_difference": -9.87, "mean_absolute_difference_as_percent_of_the_mean_size": 9.6, "mean_absolute_difference_in_changes_between_members_as_percent_of_their_mean_size": 29.0}, "r²SCAN-D4 against ωB97M-V": {"on_each_member's_sign": {"agree": 3, "disagree": 0}, "on_each_pair's_order": {"agree": 2, "disagree": 0, "too_close_to_tell": 1}, "mean_difference": -3.37, "mean_absolute_difference_as_percent_of_the_mean_size": 3.9, "mean_absolute_difference_in_changes_between_members_as_percent_of_their_mean_size": 21.5}, "ωB97M(2) against ωB97M-V": {"on_each_member's_sign": {"agree": 3, "disagree": 0}, "on_each_pair's_order": {"agree": 2, "disagree": 0, "too_close_to_tell": 1}, "mean_difference": 2.17, "mean_absolute_difference_as_percent_of_the_mean_size": 2.1, "mean_absolute_difference_in_changes_between_members_as_percent_of_their_mean_size": 5.3}}}]}